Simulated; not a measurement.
{"formula": "Zr2Ni2InBi", "space_group": "I-42d", "property": "large polarons", "method": {"name": "r²SCAN, by Fröhlich's model and Feynman's solution of it, from the band masses, the Born charges and the vibrations at Γ", "program": "dft", "known_error": "In our tests on six simple semiconductors and halides, the electrons' coupling lay within 20% of the value that follows from measurements in five (listed by Devreese, arXiv:cond-mat/0004497) and was half of it in CuCl (whose measured phonon we took from memory), and holes, edges of d or f bands and compounds of Pb, Bi or Po weren't tested."}, "notes": ["Spin–orbit coupling is left out. Where an edge is made of the levels of In or Bi, other than s levels, it can change that carrier's mass severalfold, and the other values change with the mass.", "Masses are in electron masses, at the polar phonons' energy from each band edge, and α is the Fröhlich coupling. The model leaves out short-range forces, which can trap a carrier whatever its α.", "Here k is in the reciprocal vectors of the cell that is given.", "The remaining notes are on the crystal's structure and ground state.", "Without spin–orbit coupling, the gap in r²SCAN of a compound of Pb, Bi or Po can be far wider than the real one, as it is in PbTe and Bi₂Te₃."], "caution": "Some of these results are doubtful; see the notes after them.", "structure": {"cell": {"a": 6.171, "c": 12.371}, "sites": [["Zr", "8c", 0, 0, 0.2443], ["Ni", "8d", 0.2502, 0.25, 0.125], ["In", "4a", 0, 0, 0], ["Bi", "4b", 0, 0, 0.5]], "relaxed_in": "r²SCAN", "starting_structure": "a calculated one from the Open Quantum Materials Database"}, "values": {"electron_frohlich_coupling": null, "electron_polaron_binding_meV": null, "electron_polaron_mass_m_e": null, "hole_frohlich_coupling": 0.229, "hole_polaron_binding_meV": 6.9, "hole_polaron_mass_m_e": 1.2, "mean_longitudinal_polar_phonon_meV": 30}, "ground_state": {"method": "r²SCAN", "program": "dft", "energy_above_hull_meV_per_atom": 0, "magnetic_order": "none"}, "notes_on_the_results": {"notes": ["ε∞ is 21.34 and ε₀ is 27.0, and 1/ε∞ − 1/ε₀, as a mean over directions, is 0.00981. The longitudinal polar modes that screen most lie at about 30 meV.", "Electrons, at Γ: the conductivity mass is 0.60, and α uses ⟨√m⟩² = 0.67. Summed over the polar modes, α is 0.17, and with a mean phonon of 30 meV the length √(ħ/2mω) is 13.8 Å. The polaron is bound by 5.1 meV, and its mass is 0.62. With the band's anisotropy, the coupling is taken to add to the polaron's mass as α = 0.19 would in a round band. By direction and band, the masses run from about 0.43 to 2.0 or more, so one mass stands for them only roughly. None of these numbers for the electrons counts as a value, since in r²SCAN another valley at a point near k = (0.11, 0, 1), or a flat stretch of the band, lies within 0.05 eV of their edge, and the model leaves that out.", "Holes, at Γ: the conductivity mass is 1.1, and α uses ⟨√m⟩² = 1.2, over 3 bands. Summed over the polar modes, α is 0.23, and with a mean phonon of 30 meV the length √(ħ/2mω) is 10.3 Å. The polaron is bound by 6.9 meV, and its mass is 1.2. By direction and band, the masses run from about 0.31 to 5.8 or more, so one mass stands for them only roughly.", "With so narrow a calculated gap, ε∞ and a light band's mass can be far off, and the polarons' values with them."]}, "run_times": {"this_property": ["r²SCAN DFPT Γ-point phonons, permittivity and Born charges with their ground state (12 atoms, 144 k-points, further k-points of its own for the field's response): 3.0 min on 16 vCPUs (Intel Xeon).", "r²SCAN single point with band energies, 4 runs (12 atoms, 5×5×5 k-mesh): from 14 s (bands at 10 k-points) to 34 s (bands at 49 k-points) on 4 vCPUs (Intel Xeon), summing to 80 s.", "Together these used 54 vCPU-minutes."]}}